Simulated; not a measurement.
{"formula": "AsS5Cl", "space_group": "P1", "property": "band gap", "method": {"name": "HSE06, without phonons or spin–orbit coupling, but for the values that name the coupling", "program": "dft", "known_error": "In our tests on 150 semiconductors to which it gave 1 to 4 eV, HSE06 missed the measured gap by 0.3 eV on average, and was up to about 1 eV too narrow in ionic ones."}, "notes": ["HSE06's band edges were sought on its k-mesh, at points where the ground state's bands lie at or near their edges, and where its own levels pointed to a narrower gap. So a place that symmetry doesn't fix is usually taken from those bands, and is only rough.", "Coordinates of k are in the reciprocal axes of the conventional cell."], "caution": "The crystal's structure or ground state is in some doubt; see the notes after the results.", "values": {"band_gap_eV": 2.95, "gap_type": "indirect", "valence_top_at": "near k = (0.41, 0.2, 0.02)", "conduction_bottom_at": "zone-boundary point k = (0, 0.5, −0.5)", "least_direct_gap_eV": 3.2, "least_direct_gap_at": "near k = (−0.44, 0.44, 0.02)", "band_gap_with_spin_orbit_eV": 2.92}, "structure": {"cell": {"a": 4.901, "b": 6.178, "c": 6.682, "alpha": 96.63, "beta": 98.71, "gamma": 112.63}, "sites": [["As", "1a", 0, 0, 0], ["S", "1a", 0.1611, 0.6995, 0.9905], ["S", "1a", 0.1903, 0.6345, 0.5023], ["S", "1a", 0.24, -0.0195, 0.5116], ["S", "1a", 0.88, -0.0081, 0.3185], ["S", "1a", 0.9153, 0.5039, 0.7062], ["Cl", "1a", 0.4576, 0.2944, 0.0958]], "relaxed_in": "r²SCAN+rVV10", "starting_structure": "a calculated one from the Alexandria database"}, "ground_state": {"method": "r²SCAN+rVV10", "program": "dft", "energy_above_hull_meV_per_atom": 30, "band_gap_eV": 2.18, "magnetic_order": "none"}, "notes_on_the_results": {"notes": ["The gap with spin–orbit coupling is HSE06's, less the 0.03 eV that the coupling takes from the gap in r²SCAN on this structure.", "The remaining notes are on the crystal's structure and ground state.", "The crystal's relaxation moved far from the starting structure."]}, "run_times": {"this_property": ["HSE06 single point with band energies (7 atoms, 60 k-points, bands at 8 k-points): 19 s on 16 vCPUs (Intel Xeon).", "r²SCAN single point, 2 runs (7 atoms): 9 s (60 k-points) and 43 s (240 k-points) on 4 vCPUs (Intel Xeon).", "r²SCAN single point with band energies (7 atoms, 60 k-points, bands at 180 k-points): 10 s on 16 vCPUs (Intel Xeon).", "r²SCAN single point with band energies, 2 runs (7 atoms, 60 k-points): 13 s (bands at 59 k-points) and 23 s (bands at 45 k-points) on 4 vCPUs (Intel Xeon).", "r²SCAN+SOC single point with band energies (7 atoms, 60 k-points, with a search for the band edges over many further k-points): 31 s on 16 vCPUs (Intel Xeon).", "Together these used 22 vCPU-minutes.", "Of these, the runs added for a study of the band edges with spin–orbit coupling (methods run: r²SCAN, r²SCAN+SOC) used 17 vCPU-minutes.", "A calculation may also rest on runs that weren't added for it."]}}